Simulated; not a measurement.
{"formula": "PdAuZn", "space_group": "Cm", "property": "optical response and colour of a metal", "method": {"name": "r²SCAN", "program": "dft", "known_error": "In our tests on 21 metals, its reflectance near 633 nm missed the measured one by 4 percentage points in the median, but by 19 to 28 in copper, TiN and AuAl₂, and in an earlier test by 38 in VN."}, "notes": ["The spectrum is that of independent particles, without local fields or spin–orbit coupling. The free electrons' damping isn't calculated, but taken as 0.1 eV. The transitions between bands are smeared by 0.1 eV, and their lifetimes, which would smooth peaks and dips, are left out.", "A reflectance is a flat surface's at normal incidence, and the colour is that of its mirror reflection in daylight. They and ε are means over polarisations. The film is free-standing and has that mean ε, and the sunlight is AM1.5G. The sphere is far smaller than the wavelength, and a value for a range is a mean over photon energy.", "r²SCAN puts the filled d bands of Au too high, so any transitions from them begin too low, in a true metal by some tenths of an eV.", "The lowest plasmon is taken as the first energy at which ε₁ rises through zero with an ε₂ under 2, or under 5 if that zero is sharp."], "values": {"unscreened_plasma_energy_of_free_electrons_eV": 6.54, "least_unscreened_plasma_energy_over_polarisations_eV": 4.62, "polarisation_of_plasmon_and_onset": "in the direction in which the crystal conducts best", "lowest_plasmon_eV": null, "interband_onset_eV": null, "reflectance_percent": {"450 nm": 52, "550 nm": 58, "633 nm": 62, "650 nm": 62}, "permittivity_at_633_nm": {"ε1": -6.7, "ε2": 15}, "interband_ε2": {"0.5 eV": 41, "0.75 eV": 25, "1 eV": 26, "1.25 eV": 23, "1.5 eV": 18, "2 eV": 14, "3 eV": 9.8, "5 eV": 5.3}, "plasmonic_quality_−ε1/ε2_at_633_nm": 0.44, "colour_CIELAB": {"L*": 81, "a*": 1, "b*": 6, "C*": 6}, "sunlight_absorbed_by_an_opaque_piece_percent": 33, "daylight_through_a_10_nm_film_percent": 30, "width_of_hyperbolic_range_eV": 0.0, "absorption_of_a_small_sphere_in_water_um2_per_um3": {"400 to 700 nm": 21, "700 to 1350 nm": 4.6}, "mean_interband_ε2_from_800_to_2500_nm": 25}, "structure": {"cell": {"a": 8.578, "b": 3.954, "c": 5.572, "beta": 103.74}, "sites": [["Pd", "2a", 0, 0, 0], ["Pd", "2a", 0.3231, 0, 0.6893], ["Au", "2a", 0.3271, 0, 0.1859], ["Au", "2a", 0.6531, 0, 0.3757], ["Zn", "2a", 0.6659, 0, 0.8682], ["Zn", "2a", 0.9851, 0, 0.5243]], "relaxed_in": "r²SCAN", "starting_structure": "a calculated one from the Open Quantum Materials Database"}, "ground_state": {"method": "r²SCAN", "program": "dft", "energy_above_hull_meV_per_atom": 31, "magnetic_order": "none"}, "notes_on_the_results": {"notes": ["The free electrons' plasma energy is 6.54 eV (8.2 at 10° from a, 6.3 along b and 4.6 nearly perpendicular to the ab plane). The plasmon is given for light polarised in the direction in which the crystal conducts best. That polarisation's ε₁ first rises through zero at 7.52 eV, but with an ε₂ of 3.5 that is too damped to count as a plasmon. With such a loss a zero counts only if its width is under a fifth of its energy, and this one's width is more than that energy. That polarisation has no plasmon up to 24 eV.", "For light polarised in the direction in which the crystal conducts best, the ε₂ of the transitions between bands is already over 1 at 0.3 eV, the lowest energy that is looked at, so no onset is given.", "At 633 nm, by axis, ε is −11 + 10i at 26° from a, −4.9 + 15i along b and −3.6 + 20i at 40° from c. Depending on the polarisation, the reflectance runs from 57 to 71%, a contrast of 14 points.", "The absorption of a small sphere of it in water has no strong, clear peak between 0.5 and 5 eV, but rises to 81 μm² per μm³ by 5 eV. The sphere's plasmon needs ε₁ near −3.5 and a small ε₂.", "From 7.25 eV to 8 eV, the highest that is looked at, ε₁ is negative for one polarisation and positive for another, and that is the widest of several such stretches. But to count as hyperbolic it has to be larger in size than ε₂ in both, and no such range is 0.05 eV wide. Within that stretch it comes nearest at 7.59 eV, where ε is −0.19 + 3.6i at 14° from c and 0.20 + 3.9i at 28° from a."]}, "run_times": {"this_property": ["r²SCAN single point with independent-particle optics (6 atoms, 648 k-points, 324-point k-mesh for the optics, 89 bands, k·p interpolation between the k-points): 1.7 min on 4 vCPUs (AMD EPYC)."]}}